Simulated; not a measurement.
{"material": "amorphous In₅₄Sn₄₀Si₆ oxide", "nominal_atomic_percent": {"In": 19.78, "O": 63.37, "Si": 2.2, "Sn": 14.65}, "how_its_cells_were_made": "The learned potential PET-MAD-S 1.6 cooled 6 melts of about 101 atoms (starting temperature 3300 to 4000 K) at 73 to 88 K/ps, with its pressure corrected to DFT's, to 45% of their starting temperature, and then to 300 K in a few ps. VASP, in r²SCAN+rVV10 without spin, then relaxed each glass's atoms and volume at 0 K. Springs kept the hot anions from pairing. So fast a quench leaves more disorder than a real glass has, and the composition may really crystallise or unmix.", "cell": "Number 2 of 6. One cell's values scatter about the glass's.", "atoms_in_the_cell": {"In": 20, "O": 64, "Si": 2, "Sn": 15}, "structure": {"method": "A learned potential's quench, last relaxed in r²SCAN+rVV10 by our DFT code.", "cubic_cell_side_angstrom": 11.025, "positions_angstrom": {"In": [[10.77, 9.68, 9.23], [3.02, 9.63, 8.64], [7.97, 10.7, 5.93], [10.96, 1.75, 10.31], [5.59, 6.42, 8.91], [1.95, 4.19, 9.58], [3.78, 1.49, 9.7], [8.83, 4.87, 10.9], [4.33, 0.87, 6.63], [8.52, 2.13, 1.92], [2.78, 6.52, 0.66], [2.44, 6.46, 7.59], [5.55, 0.21, 1.27], [0.86, 0.64, 6.85], [0.72, 4.89, 5.75], [7.31, 5.53, 5.39], [9.95, 7.05, 2.96], [6.0, 2.56, 4.18], [2.34, 2.54, 4.7], [2.98, 2.58, 1.57]], "O": [[2.01, 2.18, 10.64], [4.74, 10.0, 7.28], [4.46, 5.45, 7.43], [3.64, 6.69, 2.61], [2.17, 6.29, 9.71], [3.21, 0.19, 1.45], [3.87, 2.88, 6.39], [6.41, 9.19, 5.55], [10.11, 8.9, 1.99], [4.78, 2.26, 0.42], [7.26, 6.4, 7.26], [8.38, 9.9, 4.07], [2.6, 0.53, 5.34], [7.74, 10.97, 8.0], [10.46, 10.51, 5.53], [2.69, 0.68, 8.09], [5.61, 7.04, 4.53], [3.94, 7.83, 7.9], [1.19, 9.47, 7.43], [7.26, 8.26, 1.77], [0.02, 3.46, 9.09], [1.17, 10.66, 2.91], [7.9, 3.66, 4.44], [10.52, 4.42, 4.08], [0.91, 6.23, 2.87], [1.83, 4.52, 7.45], [9.89, 5.59, 1.46], [9.26, 8.53, 10.19], [5.63, 1.24, 8.63], [10.1, 3.05, 0.8], [2.15, 8.36, 1.66], [9.71, 5.62, 9.02], [7.01, 10.58, 10.91], [10.95, 10.88, 0.13], [7.37, 6.13, 10.07], [3.99, 1.75, 3.5], [6.58, 8.34, 8.94], [10.69, 0.61, 8.56], [8.3, 7.03, 4.22], [1.32, 2.66, 2.75], [0.53, 2.45, 5.8], [8.95, 0.12, 1.7], [1.66, 9.21, 10.13], [7.41, 3.75, 0.86], [6.27, 1.22, 5.82], [2.44, 4.56, 4.46], [9.5, 8.6, 7.58], [9.73, 1.55, 3.6], [8.54, 3.19, 8.89], [8.8, 1.63, 6.41], [5.53, 4.43, 4.99], [3.94, 3.48, 9.0], [5.25, 10.04, 2.97], [0.56, 6.79, 6.6], [4.41, 10.42, 10.12], [3.13, 6.85, 5.39], [6.62, 1.61, 2.46], [1.92, 4.55, 0.82], [9.75, 4.3, 6.7], [6.21, 3.65, 7.52], [3.25, 9.13, 4.55], [4.7, 5.68, 10.8], [4.58, 4.12, 2.42], [0.3, 8.32, 4.26]], "Si": [[4.58, 3.84, 7.51], [9.77, 4.12, 8.31]], "Sn": [[4.19, 5.47, 4.06], [10.18, 10.57, 3.35], [0.35, 4.35, 2.17], [1.53, 10.08, 0.94], [9.63, 2.86, 5.09], [8.39, 7.3, 8.69], [7.31, 2.02, 7.71], [3.35, 10.82, 3.5], [4.63, 8.32, 5.95], [8.51, 9.45, 0.79], [2.13, 7.66, 3.61], [6.86, 8.54, 3.68], [5.53, 4.15, 0.69], [10.93, 8.6, 6.18], [6.16, 10.27, 9.04]]}}, "density": {"method": "The volume that VASP's r²SCAN+rVV10 gave after the learned potential's quench.", "known_error": "It was 4% from the measured density (root mean square) in 45 oxide glasses and dense films.", "g_per_cm3": 6.39}, "thermal_conductivity": {"method": "Calculated by the harmonic theory of Allen and Feldman, in r²SCAN+rVV10 without spin, by our plane-wave PAW DFT code. That relaxed the cell's atoms again at its volume, to 0.003 eV/Å, and found its force constants by perturbation theory, at 500 eV and Γ. They were interpolated to 4×4×4 wavevectors, with the long-ranged forces of the Born charges. A mode's diffusivity sums its couplings to the others by the heat flux, and we gave that sum's delta function a Gaussian's standard deviation of 1 meV, which is four spacings of the lower half of the modes. The modes have Bose–Einstein statistics, and the structure is frozen at every temperature. Anharmonicity, the long free paths of sound waves, any electrons' heat and a film's interfaces are left out.", "known_error": "It usually reads low, and it failed its check on films. For about 55 bulk oxide glasses at room temperature, it gave a median 0.8 of the measured value, and 0.65 to 1.1 for eight in ten. About a quarter of those were measured as diffusivities, which we multiplied by our own heat capacities. For 19 oxide and nitride films the median was 0.8 too, but that range was 0.5 to 1.6, and it predicted the changes between one laboratory's films no better than assuming none. In–Zn and In–Ga–Zn oxides read 0.45 to 0.75, and no oxide of Hf or Zr could be checked. Other temperatures are nearly unchecked, and the cold values can be much lower still, as Si₃N₄'s was at 100 K.", "at_300_k_w_per_m_k": 0.728, "along_x_y_and_z_at_300_k_w_per_m_k": [0.687, 0.74, 0.757], "by_temperature_w_per_m_k": {"100 K": 0.404, "150 K": 0.533, "200 K": 0.623, "250 K": 0.685, "300 K": 0.728, "400 K": 0.78, "500 K": 0.808, "600 K": 0.825}}, "dielectric_response": {"method": "Perturbation theory in r²SCAN+rVV10 by our DFT code, on a shifted 2×2×2 mesh, with the ions' part from the harmonic modes at Γ. One soft mode can dominate that part in a cell.", "known_error": "These weren't themselves checked against measurements. In 356 oxide cells both constants were a median 2% above those of a method in VASP, whose static constant erred by about 25% against measured oxides. That one was 1.6 to 1.8 times too high for five of nine films with much La or Zr, and only 0.4 to 0.6 of the four highest measured constants, those of Nb₂O₅, SrTa₂O₆, LaLuO₃ and a bismuth borate.", "electronic_dielectric_constant": 4.24, "static_dielectric_constant": 14.1, "mean_born_charges_e": {"In": 3.29, "O": -2.08, "Si": 3.35, "Sn": 4.03}}, "run_times": ["r²SCAN+rVV10 relaxation, perturbation theory with a field and Allen–Feldman sums in our DFT code (101 atoms): 656 s on 16 vCPUs (AMD EPYC)."]}